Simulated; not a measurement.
{"formula": "Sc2O2Se", "space_group": "P6_3/mmc", "property": "dielectric response", "method": {"name": "r²SCAN perturbation theory, at 0 K", "program": "dft", "known_error": "In our tests against measurements, in r²SCAN, electronic permittivities over 5, in transition metals' compounds, were typically 16% too high (12 crystals), and static ones under 20 in those compounds were 13% off (10, mostly measured at room temperature)."}, "notes": ["In our tests on crystals that have gaps under 1.5 eV and no Pb or Bi, the electronic permittivity was up to 40% off.", "The indices and the reflectance, at normal incidence, hold well below the gap and above the vibrations, and the polarisability is by Clausius and Mossotti's relation. A single permittivity is a mean over directions, and the single index and the reflectance follow from the mean electronic permittivity. The principal indices are listed lowest first, and the birefringence is their spread.", "Tensors have x along a and y in the plane of a and b, and a Born tensor is that of the atom at its site's listed position, with a row for each direction of the field.", "The listed frequencies are harmonic, at Γ and transverse, with each degenerate set given once. Stability away from Γ wasn't calculated.", "The remaining notes are on the crystal's structure and ground state.", "The gap in r²SCAN is typically 20 to 30% too narrow, by our tests."], "caution": "Some of these results are doubtful; see the notes after them.", "structure": {"cell": {"a": 3.581, "c": 12.879}, "sites": [["Sc", "4f", "1/3", "2/3", 0.1022], ["O", "4f", "1/3", "2/3", 0.5633], ["Se", "2b", 0, 0, 0.25]], "relaxed_in": "r²SCAN", "starting_structure": "a calculated one, made by putting other elements into a structure from the Materials Project or the Crystallography Open Database and relaxing it with the learned potential PET-OMat"}, "values": {"static_permittivity": 17.4, "electronic_permittivity": 6.43, "ionic_permittivity": 11.0, "refractive_index": 2.54, "principal_refractive_indices": [2.533, 2.533, 2.542], "birefringence": 0.009, "reflectance_below_the_gap": 0.189, "electronic_polarisability_Å3_per_formula_unit": 11.0, "static_permittivity_tensor": [[15.5, 0, 0], [0, 15.5, 0], [0, 0, 21.2]], "electronic_permittivity_tensor": [[6.42, 0, 0], [0, 6.42, 0], [0, 0, 6.46]], "born_charges_e": [{"site": "Sc", "mean": 3.9, "tensor": [[3.67, 0, 0], [0, 3.67, 0], [0, 0, 4.34]]}, {"site": "O", "mean": -2.84, "tensor": [[-2.71, 0, 0], [0, -2.71, 0], [0, 0, -3.11]]}, {"site": "Se", "mean": -2.11, "tensor": [[-1.93, 0, 0], [0, -1.93, 0], [0, 0, -2.47]]}], "infrared_active_frequencies_cm-1": [172, 210, 391, 438], "permittivity_that_each_adds": [1.69, 3.08, 4.37, 1.84], "other_optical_frequencies_cm-1": [99, 110, 168, 186, 191, 211, 350, 357, 392, 453, 454, 510, 512, 629], "highest_polar_longitudinal_frequency_cm-1": 626}, "ground_state": {"method": "r²SCAN", "program": "dft", "energy_above_hull_meV_per_atom": 0, "magnetic_order": "none"}, "notes_on_the_results": {"notes": ["The k-mesh may be coarse for the vibrations. It wasn't refined further, since a small error in their forces would change the static permittivity by under 4%.", "Of the 11.0 that the ions add to the mean permittivity, 4.37 comes from the vibration at 391 cm⁻¹ (kinetic energy 76% O and 24% Sc), 3.08 from that at 210 cm⁻¹ (55% Se and 45% Sc) and 1.84 from that at 438 cm⁻¹ (84% O and 11% Sc). The lowest vibration that adds 0.1 or more is at 172 cm⁻¹ (61% Se and 31% Sc), and adds 1.69. The polar vibrations' mean frequency, weighted by what each adds and taken over inverse squares, is 258 cm⁻¹.", "The lowest optical vibration's kinetic energy is 77% Sc and 23% O, and the highest one's 71% O and 29% Sc.", "The structure's symmetry forbids piezoelectricity."]}, "run_times": {"this_property": ["r²SCAN DFPT Γ-point phonons, permittivity and Born charges with their ground state (10 atoms, 192 k-points, further k-points of its own for the field's response): 33 s on 16 vCPUs (AMD EPYC)."]}}